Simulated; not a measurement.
{"formula": "TaSeS", "space_group": "R3m", "property": "relaxed structure and formation energy", "method": {"name": "r²SCAN+rVV10", "program": "dft", "known_error": "On layered crystals in our tests, it missed measured formation enthalpies by 0.08 eV per atom and volumes by 1.9% on average. Its competing phases and elements may have used one too. Put on one zero, their energies agreed within 0.13 meV per atom in nine of ten, but about one magnetic run in fifty ended in another state."}, "notes": ["A learned potential took the relaxation's first steps, and DFT finished it. No distortion of lower symmetry was looked for, except any that an order of spins or orbitals brings, so the crystal may be unstable against one.", "The values with spin–orbit coupling rest on a further run, with no atom moved and the spins started along c. All the others leave it out.", "The hull is built from a list of measured and predicted phases of these elements, in the same method. Most of those were relaxed by a learned potential and then loosely by DFT, which in a few left the potential's cell as it was.", "In our tests the cohesive energies of 22 transition metals missed by 0.4 eV per atom on average, and a compound carries its elements' errors in proportion.", "The states at the Fermi level are averaged over about 0.1 eV.", "The formation energy is relative to bcc Ta, trigonal Se and orthorhombic S₈.", "The magnetic orders were compared without spin–orbit coupling, which is strong on Ta, and can change which is lowest."], "caution": "Some of these results are doubtful; see the notes after them.", "values": {"formation_energy_eV_per_atom": -1.073, "energy_above_hull_meV_per_atom": 4, "cohesive_energy_eV_per_atom": 5.78, "band_gap_eV": 0.0, "states_at_fermi_level_per_eV_per_atom": 0.52, "unenhanced_sommerfeld_coefficient_mJ_per_K2_per_mol_of_atoms": 1.23, "density_g_per_cm3": 7.74, "volume_Å3_per_atom": 20.89, "magnetic_order": "ferromagnetic", "kind_of_order_is_decided_in_this_method": false, "net_moment_μB_per_formula_unit": 0.71, "formation_energy_with_spin_orbit_eV_per_atom": -1.069, "band_gap_with_spin_orbit_eV": 0.0, "states_at_fermi_level_with_spin_orbit_per_eV_per_atom": 0.59, "dimensions_of_bonding": 2, "is_polar": true, "nearest_neighbours_Å": {"Ta–S": 2.47, "Ta–Se": 2.6}, "neighbours": {"Ta": "3 S at 2.47 Å, 3 Se at 2.60 Å and 6 Ta at 3.39 Å [TaS₃Se₃ trigonal prism]", "Se": "3 Ta at 2.60 Å", "S": "3 Ta at 2.47 Å"}, "lowest_mixture_of_other_formulas": [{"formula": "Ta27S50", "space_group": "P1", "share_of_atoms": 0.513, "formation_energy_eV_per_atom": -1.245, "structure_is_from": "the Materials Project"}, {"formula": "TaSe2", "space_group": "P6_3/mmc", "share_of_atoms": 0.38, "formation_energy_eV_per_atom": -0.938, "structure_is_from": "the Materials Project"}, {"formula": "TaSe3", "space_group": "P2_1/m", "share_of_atoms": 0.107, "formation_energy_eV_per_atom": -0.762, "structure_is_from": "the Materials Project"}], "energy_above_that_mixture_meV_per_atom": 4}, "measured": ["Measured on TaSSe (phase not stated): band gap 0 eV (a metal, no gap).", "Measured on TaSSe (1T, P-3m1): band gap 0 eV (a metal, no gap)."], "structure": {"cell": {"a": 3.39, "c": 18.886}, "sites": [["Ta", "3a", 0, 0, 0], ["Se", "3a", 0, 0, 0.424], ["S", "3a", 0, 0, 0.2538]], "relaxed_in": "r²SCAN+rVV10", "before_relaxation": {"source": "a calculated one from the Alexandria database", "space_group": "R3m", "cell": {"a": 3.409, "c": 20.533}, "sites": [["Ta", "3a", 0, 0, 0], ["Se", "3a", 0, 0, 0.4175], ["S", "3a", 0, 0, 0.2599]]}}, "notes_on_the_results": {"notes": ["Through its 3 Se and 3 S, Ta shares edges with 6 Ta.", "The strongest bonds, judged by their lengths, form layers, and the shortest contact between those is Se–S at 3.65 Å.", "Another structure of this formula, one from our own calculations in space group Pmma, lies 2 meV per atom below the crystal, which counts as a tie, and has nearly the same volume.", "The magnetic order is undecided, since the lowest states are too close to rank with confidence. DFT often gives a metal weak moments that the real one lacks, so this one's may not be real."]}, "run_times": {"relaxation_and_ground_state": ["The learned potential PET-MAD, first guess at the structure, which DFT may not use (3 atoms): 17 s on 4 vCPUs (Intel Xeon).", "r²SCAN+rVV10 single point, 7 runs: from 8 s (3 atoms, 864 k-points, light settings) to 15 s (6 atoms, 432 k-points, spin-polarised, light settings) on 4 vCPUs (AMD EPYC), summing to 82 s.", "r²SCAN+rVV10 single point, 5 runs (spin-polarised, light settings): from 7 s (6 atoms, 432 k-points) to 26 s (12 atoms, 216 k-points) on 16 vCPUs (AMD EPYC), summing to 62 s.", "r²SCAN+rVV10 relaxation, 3 runs (spin-polarised): from 15 s (3 atoms, 722 k-points, 7 steps) to 38 s (6 atoms, 2,000 k-points, 8 steps) on 16 vCPUs (AMD EPYC), summing to 81 s.", "r²SCAN+rVV10 single point with band energies, 2 runs (3 atoms, 4,000 k-points, spin-polarised): 15 s (bands at 30 k-points) and 18 s (bands at 396 k-points) on 16 vCPUs (AMD EPYC).", "r²SCAN+rVV10 single point with density of states (3 atoms, 2,916 k-points, spin-polarised): 15 s on 16 vCPUs (AMD EPYC).", "r²SCAN+rVV10+SOC single point with density of states (3 atoms, 2,916 k-points): 99 s on 16 vCPUs (AMD EPYC).", "Together these used 84 vCPU-minutes."]}}